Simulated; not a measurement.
{"formula": "Ru2MnGa", "space_group": "Fm-3m", "property": "relaxed structure and ground state", "method": {"name": "vdW-DF2", "program": "VASP 6.6.1", "in_general": "The crystal is relaxed with density functional theory in VASP, a plane-wave PAW code, using vdW-DF2, a nonlocal van der Waals functional, with spin. DFT starts from a learned potential's guess (PET-MAD or PET-OMat) where that lies near the starting structure, and from the starting structure too where the guess goes far. A few collinear magnetic orders are tried wherever a moment survives, and the relaxation keeps the starting symmetry unless such an order lowers it. All this is at 0 K, for perfectly ordered crystals, without zero-point energy, spin–orbit coupling or a Hubbard U. VASP gives the energies, forces and stresses, and our own optimiser moves the atoms and the cell, with the stress corrected for the finite cutoff.", "caveats": ["This functional's exchange is a GGA's, which makes a magnetic insulator's gap far too narrow, or closes it. In our test rev-vdW-DF2 gave NiCl₂ 1.0 eV, where HSE06 gave 4.2."]}, "notes": ["This functional's exchange is a GGA's, which makes a magnetic insulator's gap far too narrow, or closes it. In our test rev-vdW-DF2 gave NiCl₂ 1.0 eV, where HSE06 gave 4.2."], "structure": {"cell": {"a": 6.135}, "sites": [["Ru", "8c", 0.25, 0.25, 0.25], ["Mn", "4a", 0, 0, 0], ["Ga", "4b", 0.5, 0.5, 0.5]], "relaxed_in": "vdW-DF2", "starting_structure": "a calculated one from the Materials Cloud three-dimensional crystals database, as copied in the data set Massive Atomic Diversity", "before_relaxation": {"space_group": "Fm-3m", "cell": {"a": 5.913}, "sites": [["Ru", "8c", 0.25, 0.25, 0.25], ["Mn", "4a", 0, 0, 0], ["Ga", "4b", 0.5, 0.5, 0.5]]}}, "values": {"volume_Å3_per_atom": 14.43, "density_g_per_cm3": 9.4, "formation_energy_eV_per_atom": -0.159, "band_gap_eV": 0.0, "magnetic_order": "antiferromagnetic", "net_spin_moment_μB_per_formula_unit": 0.0, "largest_atomic_spin_moment_μB": 2.61}, "notes_on_the_results": {"notes": ["Relaxed Ru₂MnGa: space group Fm-3m, 4 atoms in the primitive cell, 14.43 Å³ per atom, 9.40 g/cm³", "Neighbours: Ru has 4 Ga at 2.66 Å, 4 Mn at 2.66 Å and 6 Ru at 3.07 Å. Mn has 8 Ru at 2.66 Å and 6 Ga at 3.07 Å. Ga has 8 Ru at 2.66 Å and 6 Mn at 3.07 Å.", "Formation energy: −0.159 eV per atom, from hcp Ru (space group P6_3/mmc), antiferromagnetic γ-Mn (space group I4/mmm, not its usual form) and α-Ga (space group Cmce).", "Magnetism: antiferromagnetic, with no net moment. Spins are opposed in half of the Mn–Mn pairs at 4.34 Å and in all at 6.13 Å. The spins form alternating (111) layers, 3.5 Å apart. The moments within atomic spheres, whose radii are about 0.4 of each atom's shortest bond and so grow with it, are Mn ±2.61 μB.", "This is the lowest state found from eight collinear starts. On the structure relaxed from parallel spins, rougher runs with fewer k-points give the states these energies in meV per Mn, by the share of Mn–Mn pairs that are opposed: this order (half at 4.34 Å and all at 6.13 Å), −32; 2/3 at 4.34 Å and 1/3 at 6.13 Å, −17.9; 2/3 at 4.34 Å and none at 6.13 Å, −16.5; parallel, 0. With each relaxed and with the full k-points, this state lies 32 meV per Mn below parallel spins. The list leaves out the state without moments, which lies at +943.", "Band gap (vdW-DF2): none, so it is a metal. The density of states at the Fermi level, averaged over about 0.1 eV, is 0.43 per eV per atom."]}, "run_times": {"this_calculation": ["VASP, vdW-DF2 single point, 13 runs: from 19 s (4 atoms, 5×5×5 k-mesh, spin-polarised, light settings) to 2.7 min (8 atoms, 256 k-points, spin-polarised, light settings) on 16 vCPUs, summing to 15 min.", "VASP, vdW-DF2 single point (16 atoms, 128 k-points, spin-polarised, light settings): 4.3 min on 32 vCPUs (Intel Xeon).", "The learned potential PET-OMat, finite-difference Hessian to precondition DFT's relaxation, 3 runs: from 9 s (8 atoms) to 12 s (4 atoms) on 4 vCPUs (AMD EPYC), summing to 32 s.", "VASP, vdW-DF2 relaxation, 3 runs (spin-polarised, 3 steps): from 90 s (4 atoms, 7×7×7 k-mesh) to 6.7 min (8 atoms, 500 k-points) on 16 vCPUs (AMD EPYC), summing to 11 min.", "VASP, vdW-DF2 single point with band energies (8 atoms, 500 k-points, bands at 98 k-points, spin-polarised): 3.6 min on 16 vCPUs (AMD EPYC).", "Together these used 10 vCPU-hours."]}}